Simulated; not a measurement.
{"material": "amorphous Si₅₂Al₃₅Y₁₃ oxynitride with 15% N", "family": "silicate glasses and oxynitrides", "design": {"base": "Si", "second": "Y", "second_percent": 13, "third": "Al", "third_percent": 35, "fourth": null, "fourth_percent": 0, "nitrogen": 15}, "nominal_atomic_percent": {"Al": 13.27, "N": 9.31, "O": 52.77, "Si": 19.72, "Y": 4.93}, "method": "One cell of this glass, which learned potentials quenched from the melt and DFT then relaxed. One cell's values scatter about the glass's. Springs kept the hot anions from pairing. So fast a quench leaves more disorder than a real glass has, and the composition may really crystallise or unmix. VASP then calculated the cells in r²SCAN+rVV10 at one k-point, without spin. A cell counts as relaxed if no force is over 0.15 eV/Å. A learned potential proposes how the ions follow a strain or a field, and directions in which it slides are pinned. That can leave one cell's modulus a fifth too high. The moduli are Voigt's averages, an upper bound. Neighbours are counted within 1.32 times the cation's usual distance to its three nearest anions, and their means are over the cations. The mean bond length averages each kind of bond's median. The formation energy is from the elements' crystals and molecules, whose runs had their own cutoff and k-meshes, with no correction. The electrons' responses are plain r²SCAN's. The spectrum is of independent electrons on a finer mesh, with the empty bands raised by HSE06's shift. Tauc's line is fitted where α is 30,000 to 200,000 per cm, and no gap is given where it ends well below the cells' lowest transitions. The index is at 633 nm, from ε∞ in a finite field, with that spectrum's dispersion.", "check_against_measurements": {"summary": "Against measurements on dense films and bulk glasses of oxides and oxynitrides, this method's mean error, and its root-mean-square error in a change, were: density 1% low and 5% (45 cases); Young's modulus 18% low and 21% (29 cases); index 1% high and 3% (34 cases); dielectric constant κ 3% low and 37% (76 cases); Tauc gap 13% low and 23% (31 cases, and 1 with no value). Over amorphous materials of all sorts, they were 1% high and 2% for 50 bond lengths, and 1% high and 13% for 53 coordination numbers. No formation energy or thermal conductivity was compared.", "properties": {"density": {"bar": "met", "least_change_taken_as_resolved": "12%"}, "Young's modulus": {"bar": "missed, with an error in a change of 21% (23% among films), against a bar of 11% and 64% for predicting no change", "least_change_taken_as_resolved": "26%"}, "refractive index": {"bar": "missed, with an error in a change of 4.1% among films, against a bar of 3.5% and 19% for predicting no change", "least_change_taken_as_resolved": "7%"}, "dielectric constant κ": {"bar": "missed, with an error in a change of 37% (45% among films), against a bar of 15% and 90% for predicting no change", "least_change_taken_as_resolved": "57%"}, "Tauc gap": {"bar": "missed, with an error in a change of 23%, against a bar of 9% and 39% for predicting no change", "least_change_taken_as_resolved": "26%"}, "mean bond length": {"bar": "missed, with an error in a change of 2.7% among films, against a bar of 2% and 22% for predicting no change", "least_change_taken_as_resolved": "4%"}, "mean coordination number": {"bar": "missed, with an error in a change of 13% (15% among films), against a bar of 10% and 69% for predicting no change", "least_change_taken_as_resolved": "17%"}}}, "atoms_in_the_cell": {"Al": 13, "N": 10, "O": 52, "Si": 20, "Y": 5}, "density_g_per_cm3": 3.125, "youngs_modulus_gpa": 102.724, "mean_coordination": 4.421, "mean_bond_length_angstrom": 1.83, "formation_energy_ev_per_atom": -2.813, "static_dielectric_constant": 8.636, "refractive_index": 1.706, "tauc_gap_ev": 5.462, "bulk_modulus_gpa": 79.635, "shear_modulus_gpa": 39.97, "electronic_dielectric_constant": 2.857, "hse06_gap_between_levels_at_gamma_ev": 4.82, "failures": [], "structure_from_the_learned_potential": {"cubic_cell_side_angstrom": 10.765, "positions_angstrom": {"Al": [[0.89, 3.525, 6.015], [1.969, 6.826, 9.408], [3.899, 3.448, 1.339], [0.378, 1.266, 4.072], [9.65, 0.094, 9.549], [8.44, 8.74, 10.613], [5.494, 8.235, 0.47], [1.942, 3.921, 3.609], [8.612, 5.127, 5.986], [7.291, 2.41, 5.331], [5.189, 2.239, 9.669], [4.429, 6.02, 2.332], [5.981, 3.671, 7.353]], "N": [[5.886, 4.804, 8.861], [0.831, 2.653, 2.978], [1.55, 10.388, 7.052], [0.223, 1.883, 5.801], [3.24, 5.679, 8.765], [3.923, 0.864, 5.937], [7.459, 0.671, 5.65], [5.019, 1.052, 0.257], [1.229, 8.911, 1.639], [5.443, 3.104, 5.26]], "O": [[0.89, 4.882, 4.728], [3.635, 3.131, 9.748], [10.248, 1.045, 8.24], [5.7, 5.2, 3.344], [9.955, 4.062, 9.319], [7.504, 3.247, 3.796], [0.588, 9.948, 9.711], [7.596, 3.79, 6.509], [5.576, 7.366, 1.996], [8.745, 9.503, 8.849], [5.233, 10.118, 8.966], [5.119, 10.763, 2.907], [0.492, 6.616, 2.917], [1.765, 0.086, 4.255], [2.356, 8.383, 8.769], [4.912, 4.832, 0.755], [6.022, 2.083, 8.147], [3.524, 9.261, 5.014], [8.693, 7.531, 1.432], [4.076, 9.321, 0.582], [3.176, 4.583, 2.543], [10.157, 4.591, 6.767], [5.227, 2.691, 2.457], [6.019, 7.552, 4.91], [9.092, 5.721, 4.354], [5.25, 6.742, 7.232], [8.969, 7.175, 9.773], [1.615, 6.567, 0.332], [2.896, 0.162, 9.517], [0.463, 6.322, 8.489], [7.245, 1.237, 1.698], [9.757, 10.119, 6.197], [5.223, 7.129, 9.939], [4.004, 3.481, 7.246], [9.121, 2.835, 0.778], [6.726, 8.972, 6.88], [2.612, 3.263, 5.172], [6.871, 9.195, 0.259], [9.648, 0.431, 3.78], [7.451, 5.471, 0.424], [0.911, 3.251, 0.313], [9.993, 5.29, 0.803], [8.163, 1.076, 9.887], [2.914, 2.053, 1.432], [1.49, 3.871, 7.857], [9.574, 9.99, 0.471], [7.926, 9.219, 4.23], [3.031, 7.218, 2.493], [0.739, 0.714, 1.058], [10.7, 7.266, 5.611], [7.93, 6.636, 6.687], [6.625, 3.075, 10.636]], "Si": [[8.837, 6.322, 0.379], [5.947, 3.653, 3.691], [6.462, 7.452, 6.449], [10.2, 3.841, 0.152], [3.946, 2.501, 5.808], [4.866, 6.196, 8.709], [1.941, 9.921, 8.679], [1.325, 2.153, 1.476], [10.699, 6.231, 4.395], [0.092, 4.786, 8.219], [1.522, 7.255, 1.784], [3.09, 4.048, 8.506], [5.624, 1.096, 1.838], [0.43, 9.95, 0.684], [7.823, 1.984, 0.396], [0.062, 0.567, 6.821], [4.319, 10.485, 10.217], [8.704, 10.507, 4.873], [6.232, 4.706, 10.509], [2.668, 10.536, 5.635]], "Y": [[7.422, 7.236, 3.259], [7.012, 0.027, 8.067], [9.697, 7.994, 7.414], [5.715, 9.976, 5.008], [3.121, 9.527, 2.771]]}}, "structure_relaxed_by_dft": {"cubic_cell_side_angstrom": 10.736, "positions_angstrom": {"Al": [[0.89, 3.517, 6.003], [1.969, 6.817, 9.371], [3.893, 3.44, 1.341], [0.365, 1.275, 4.053], [9.625, 0.103, 9.527], [8.406, 8.729, 10.586], [5.474, 8.222, 0.463], [1.932, 3.915, 3.599], [8.595, 5.098, 5.967], [7.29, 2.395, 5.315], [5.196, 2.248, 9.647], [4.421, 6.008, 2.325], [5.974, 3.653, 7.332]], "N": [[5.872, 4.779, 8.842], [0.808, 2.66, 2.954], [1.547, 10.375, 7.036], [0.193, 1.888, 5.782], [3.227, 5.657, 8.734], [3.926, 0.851, 5.916], [7.432, 0.655, 5.634], [5.023, 1.036, 0.243], [1.212, 8.886, 1.648], [5.436, 3.099, 5.242]], "O": [[0.893, 4.876, 4.73], [3.626, 3.113, 9.736], [10.238, 1.059, 8.236], [5.7, 5.188, 3.328], [9.914, 4.066, 9.308], [7.508, 3.238, 3.785], [0.567, 9.884, 9.676], [7.587, 3.767, 6.496], [5.571, 7.36, 1.989], [8.718, 9.485, 8.83], [5.139, 10.098, 8.883], [5.11, 10.723, 2.895], [0.494, 6.589, 2.907], [1.755, 0.103, 4.243], [2.386, 8.37, 8.747], [4.896, 4.83, 0.76], [6.018, 2.07, 8.128], [3.508, 9.228, 4.987], [8.661, 7.543, 1.413], [4.052, 9.296, 0.572], [3.17, 4.571, 2.542], [10.136, 4.579, 6.751], [5.229, 2.679, 2.439], [5.99, 7.516, 4.89], [9.072, 5.69, 4.337], [5.23, 6.718, 7.21], [8.939, 7.157, 9.732], [1.611, 6.545, 0.32], [2.839, 0.186, 9.531], [0.465, 6.312, 8.462], [7.243, 1.22, 1.708], [9.732, 10.098, 6.191], [5.217, 7.098, 9.92], [4.001, 3.462, 7.232], [9.113, 2.836, 0.799], [6.738, 8.926, 6.873], [2.599, 3.241, 5.158], [6.826, 9.207, 0.195], [9.621, 0.417, 3.762], [7.438, 5.461, 0.444], [0.935, 3.259, 0.296], [9.979, 5.296, 0.823], [8.144, 1.087, 9.865], [2.919, 2.032, 1.447], [1.481, 3.845, 7.851], [9.535, 9.974, 0.475], [7.919, 9.165, 4.238], [3.029, 7.199, 2.479], [0.735, 0.721, 1.016], [10.658, 7.263, 5.597], [7.904, 6.595, 6.664], [6.614, 3.071, 10.633]], "Si": [[8.819, 6.316, 0.378], [5.947, 3.639, 3.676], [6.447, 7.415, 6.427], [10.187, 3.845, 0.169], [3.942, 2.492, 5.791], [4.851, 6.172, 8.686], [1.93, 9.898, 8.657], [1.326, 2.148, 1.464], [10.673, 6.217, 4.386], [0.09, 4.774, 8.205], [1.517, 7.234, 1.775], [3.082, 4.025, 8.49], [5.622, 1.081, 1.824], [0.421, 9.92, 0.68], [7.817, 1.984, 0.413], [0.059, 0.58, 6.809], [4.28, 10.463, 10.177], [8.681, 10.47, 4.864], [6.218, 4.707, 10.49], [2.659, 10.507, 5.621]], "Y": [[7.407, 7.211, 3.255], [6.969, 0.009, 8.066], [9.649, 7.984, 7.404], [5.691, 9.938, 4.993], [3.105, 9.515, 2.766]]}}, "run_times": ["melt and quench on the learned potential PET-MAD-S 1.6 (with VASP's single points, to correct its pressure), 6 runs (100 to 103 atoms): 6,381 to 6,758 s each on 4 vCPUs (AMD EPYC).", "r²SCAN+rVV10 relaxation in VASP, 6 runs (100 to 103 atoms): 355 to 1,096 s each on 16 vCPUs (AMD EPYC).", "r²SCAN response to a field in VASP, 4 runs (100 to 103 atoms): 584 to 1,401 s each on 16 vCPUs (AMD EPYC, Intel Xeon).", "r²SCAN+rVV10 force constants in VASP, 4 runs (100 to 103 atoms): 344 to 626 s each on 16 vCPUs (AMD EPYC, Intel Xeon).", "r²SCAN+rVV10 elastic constants in VASP, 6 runs (100 to 103 atoms): 614 to 888 s each on 16 vCPUs (AMD EPYC, Intel Xeon).", "HSE06 levels in VASP, 4 runs (100 to 103 atoms): 163 to 187 s each on 16 vCPUs (AMD EPYC).", "r²SCAN optical spectrum in VASP, 4 runs (100 to 103 atoms): 321 to 835 s each on 16 vCPUs (AMD EPYC, Intel Xeon)."]}